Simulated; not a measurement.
{"formula": "KTlIn2I4", "space_group": "P2/m", "property": "relaxed structure and formation energy", "method": {"name": "r²SCAN+rVV10", "program": "our DFT code"}, "notes": ["A learned potential took the relaxation's first steps, and DFT finished it. No distortion of lower symmetry was looked for, except any that an order of spins or orbitals brings, so the crystal may be unstable against one.", "The values with spin–orbit coupling rest on a further run, with no atom moved. All the others leave it out. In our tests on six compounds, our DFT code and VASP differed by 0.01 eV per atom on average in the coupling's effect on the formation energy.", "The hull is built from a list of measured and predicted phases of these elements, in the same method. Most of those were relaxed by a learned potential and then loosely by DFT, which in a few left the potential's cell as it was.", "Without spin–orbit coupling, which lowers free atoms of Tl, Pb, Bi and Po, the cohesive energy is too high.", "A label such as In1 counts that element's sites, in the structure's order.", "The formation energy is relative to bcc K, hcp Tl, fcc In and solid I₂.", "Our list of phases has no other structure of this formula, so none was compared.", "Without spin–orbit coupling, the gap in r²SCAN+rVV10 of a halide of Tl or Pb is typically about 10% too narrow.", "With spin–orbit coupling a gap in r²SCAN+rVV10 is usually too narrow, so it needn't be nearer the real one than the gap without."], "structure": {"cell": {"a": 8.507, "b": 4.901, "c": 8.513, "beta": 109.37}, "sites": [["K", "1a", 0, 0, 0], ["Tl", "1f", 0, 0.5, 0.5], ["In", "1e", 0.5, 0.5, 0], ["In", "1g", 0.5, 0, 0.5], ["I", "2m", 0.2519, 0, 0.752], ["I", "2n", 0.2513, 0.5, 0.2492]], "relaxed_in": "r²SCAN+rVV10", "before_relaxation": {"source": "a calculated one from the Alexandria database", "space_group": "P2/m", "cell": {"a": 8.668, "b": 5.002, "c": 8.673, "beta": 109.41}, "sites": [["K", "1a", 0, 0, 0], ["Tl", "1f", 0, 0.5, 0.5], ["In", "1e", 0.5, 0.5, 0], ["In", "1g", 0.5, 0, 0.5], ["I", "2m", 0.2529, 0, 0.7518], ["I", "2n", 0.2526, 0.5, 0.2502]]}}, "values": {"formation_energy_eV_per_atom": -0.822, "energy_above_hull_meV_per_atom": 43, "cohesive_energy_eV_per_atom": 2.62, "band_gap_eV": 1.92, "gap_is_direct": true, "least_direct_gap_eV": 1.92, "density_g_per_cm3": 4.86, "volume_Å3_per_atom": 41.86, "magnetic_order": "none", "formation_energy_with_spin_orbit_eV_per_atom": -0.789, "band_gap_with_spin_orbit_eV": 1.68, "least_direct_gap_with_spin_orbit_eV": 1.68, "dimensions_of_bonding": 3, "is_polar": false, "nearest_neighbours_Å": {"In–I": 3.46, "K–I": 3.47, "Tl–I": 3.49}, "neighbours": {"K": "6 I at 3.47 Å [KI₆ octahedron]", "Tl": "6 I at 3.49 Å [TlI₆ octahedron]", "In1": "6 I at 3.46 Å [InI₆ octahedron]", "In2": "6 I at 3.47 Å [InI₆ octahedron]", "I1": "3 In (2 at 3.46 and 1 at 3.47 Å), 1 K at 3.47 Å and 2 Tl at 3.49 Å", "I2": "3 In (1 at 3.46 and 2 at 3.47 Å), 2 K at 3.47 Å and 1 Tl at 3.49 Å"}, "lowest_mixture_of_other_formulas": [{"formula": "InI", "space_group": "Cmcm", "share_of_atoms": 0.5, "formation_energy_eV_per_atom": -0.522, "structure_is_from": "the Materials Project"}, {"formula": "KI", "space_group": "Fm-3m", "share_of_atoms": 0.25, "formation_energy_eV_per_atom": -1.693, "structure_is_from": "the Materials Project"}, {"formula": "TlI", "space_group": "Cmcm", "share_of_atoms": 0.25, "formation_energy_eV_per_atom": -0.724, "structure_is_from": "the Materials Project"}], "energy_above_that_mixture_meV_per_atom": 43}, "notes_on_the_results": {"notes": ["Through its 6 I, Tl shares edges with 2 Tl and 6 In, and corners with 6 In. Through its 6 I, In1 shares edges with 2 Tl and 6 In, and corners with 6 Tl. Through its 6 I, In2 shares edges with 4 Tl and 6 In. That count leaves out K.", "No moments survive from a start with parallel spins.", "The band gap is direct, at the zone-boundary point k = (0.5, 0.5, −0.5). The valence bands are as high at Γ, to within 0.01 eV. Here k is in the reciprocal axes of the conventional cell."], "on_the_method": {"known_error": "On compounds with a large volume per atom in our tests, it missed measured formation enthalpies by 0.06 eV per atom and volumes by 1.7% on average. Its competing phases and elements may have used any of our builds. Put on one zero, their energies agreed within 0.13 meV per atom in nine of ten, but about one magnetic run in fifty ended in another state."}}, "run_times": {"relaxation_and_ground_state": ["The learned potential PET-MAD, first guess at the structure, which DFT may not use (8 atoms): 11 s on 4 vCPUs (AMD EPYC).", "Our DFT code, r²SCAN+rVV10 single point, 2 runs (8 atoms): 7 s (16 k-points) and 12 s (32 k-points, spin-polarised) on 4 vCPUs.", "Our DFT code, r²SCAN+rVV10 relaxation, 2 runs (8 atoms): 6 s (32 k-points, 5 steps) and 10 s (120 k-points, 4 steps) on 16 vCPUs (AMD EPYC).", "Our DFT code, r²SCAN+rVV10 single point with band energies (8 atoms, 32 k-points, bands at 68 k-points): 6 s on 16 vCPUs (AMD EPYC).", "Our DFT code, r²SCAN+rVV10 single point with band energies (8 atoms, 32 k-points, bands at 10 k-points): 9 s on 4 vCPUs (AMD EPYC).", "Our DFT code, r²SCAN+rVV10+SOC single point with band energies, 2 runs (8 atoms, 16 k-points): 8 s (bands at 10 k-points) and 10 s (with a search for the band edges over many further k-points) on 16 vCPUs.", "Together these used 13 vCPU-minutes."]}}